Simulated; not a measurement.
{"formula": "Nb6Mo5Pt", "space_group": "Immm", "property": "plasma frequency and Fermi velocity", "method": {"name": "r²SCAN", "program": "The DFT code and BoltzTraP2 26.3.1", "known_error": "In our tests on 28 metals, its plasma frequencies missed the measured ones by 13% in the median and were mostly too high, most of all in the magnets Fe and FeSn, at 1.7 and 2.6 times the measured."}, "notes": ["BoltzTraP2 interpolated the bands from 1178 irreducible k-points. The sums over the Fermi surface are at 300 K, without spin–orbit coupling. The plasma frequency is Drude's, unscreened. All electrons are taken to have one mean free path λ, which isn't calculated. Correlations that make electrons heavier are left out."], "structure": {"cell": {"a": 4.554, "b": 6.429, "c": 13.652}, "sites": [["Nb", "4g", 0, 0.2417, 0], ["Nb", "8l", 0, 0.2536, 0.3308], ["Mo", "2b", 0, 0.5, 0.5], ["Mo", "4i", 0, 0, 0.1673], ["Mo", "4j", 0.5, 0, 0.3373], ["Pt", "2c", 0.5, 0.5, 0]], "relaxed_in": "r²SCAN", "starting_structure": "a calculated one from the Alexandria database"}, "values": {"plasma_frequency_eV": 4.55, "rms_fermi_velocity_1e5_m_per_s": 5.32, "resistivity_times_mean_free_path_1e-16_ohm_m2": 13.8, "lowest_plasma_frequency_eV": 4.17, "highest_plasma_frequency_eV": 5.03, "resistivity_times_mean_free_path_along_best_axis_1e-16_ohm_m2": 11.9, "resistivity_times_mean_free_path_along_worst_axis_1e-16_ohm_m2": 15.4}, "ground_state": {"method": "r²SCAN", "program": "dft", "energy_above_hull_meV_per_atom": 4, "magnetic_order": "none"}, "notes_on_the_results": {"notes": ["The plasma frequency is 5.03 eV along b, 4.41 along c and 4.17 along a, with a root mean square of 4.55. On their own k-mesh, these sums have 0.47 states per eV and atom at the Fermi level.", "The resistivity times λ is 11.9 × 10⁻¹⁶ Ω m² along b, 14.5 along c and 15.4 along a, with a harmonic mean of 13.8."]}, "run_times": {"this_property": ["r²SCAN single point with band energies, 8 runs (12 atoms, 240 k-points): from 12 s (bands at 77 k-points) to 24 s (bands at 320 k-points) on 16 vCPUs (AMD EPYC), summing to 2.6 min.", "BoltzTraP2, band interpolation and Boltzmann transport, 4 runs (12 atoms, 9 bands): from 7 s (77 irreducible k-points) to 9 s (1,178 irreducible k-points) on 4 vCPUs (AMD EPYC), summing to 30 s.", "Together these used 43 vCPU-minutes."]}}